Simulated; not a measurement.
{"formula": "LaMg2MnN4", "space_group": "Pmn2_1", "property": "band gap and magnetic moments under pressure", "method": {"name": "r²SCAN, from cells of slightly less and more volume with the shape and atoms relaxed, at 0 K", "program": "dft", "known_error": "In our tests of r²SCAN on nine mostly stiff crystals without moments, the gap's dE/d ln V was on average 1.0 eV from the measured one and its dE/dP 7 meV per GPa, though a soft crystal's error per GPa can be many times that, and those tests say nothing of a magnet's slopes."}, "notes": ["The remaining notes are on the crystal's structure and ground state.", "r²SCAN can choose the wrong magnetic order, or give one to a crystal that really has none."], "caution": "Some of these results are doubtful; see the notes after them.", "structure": {"cell": {"a": 7.055, "b": 5.747, "c": 5.432}, "sites": [["La", "2a", 0, 0.1443, 0], ["Mg", "4b", 0.2438, 0.3415, 0.4888], ["Mn", "2a", 0, 0.8069, 0.482], ["N", "2a", 0, 0.1206, 0.5231], ["N", "2a", 0, 0.7577, 0.1583], ["N", "4b", 0.2037, 0.6779, 0.6128]], "relaxed_in": "r²SCAN", "starting_structure": "a calculated one from the Alexandria database"}, "values": {"gap_slope_with_pressure_meV_per_GPa": 5.8, "gap_slope_with_log_volume_eV": -0.69, "least_direct_gap_slope_with_log_volume_eV": -1.23, "log_moment_slope_with_log_volume": 0.29, "hydrostatic_bulk_modulus_GPa": 120}, "ground_state": {"method": "r²SCAN", "program": "dft", "energy_above_hull_meV_per_atom": 82, "band_gap_eV": 0.94, "magnetic_order": "ferromagnetic", "kind_of_order_is_decided_in_this_method": false}, "notes_on_the_results": {"notes": ["With 2% less and more volume (steps of 0.02 in ln V), and the shape and atoms relaxed, in the same magnetic order, the pressure changes by +2.49 and −2.33 GPa, which is a bulk modulus of 120 GPa. Each 1% of volume changes a by 0.14%, b by 0.57% and c by 0.28%.", "The r²SCAN gap changes by +11 meV when squeezed and by −16 meV when stretched, so dE/d ln V is −0.69 eV and dE/dP is 5.8 meV per GPa.", "The least direct gap changes by +25 meV when squeezed and by −25 meV when stretched, so its dE/d ln V is −1.23 eV and its dE/dP is 10.2 meV per GPa.", "The integral of the spin density's size, which is 0.30 μB per atom, changes by −0.56% when squeezed and by +0.59% when stretched, so d ln m/d ln V is 0.29. The net moment doesn't change.", "A slope of under 1 eV in the volume is within the method's error, so even its sign is unsure.", "The remaining notes are on the crystal's structure and ground state.", "The magnetic order is undecided, since the lowest states are too close to rank with confidence.", "The gap depends on the order: in r²SCAN and on the same k-points, another state, with opposed spins and no net moment, has a gap that is 0.18 eV wider.", "Without a U, the gap in r²SCAN of a compound with moments on an open d shell can be several times too narrow."]}, "run_times": {"this_property": ["r²SCAN relaxation in a fixed cell, 8 runs (16 atoms, 200 k-points, spin-polarised): from 19 s (1 step) to 57 s (5 steps) on 16 vCPUs (AMD EPYC), summing to 4.9 min.", "r²SCAN single point with band energies, 3 runs (16 atoms, 200 k-points, spin-polarised): from 21 s (bands at 49 k-points) to 21 s (bands at 47 k-points) on 16 vCPUs (AMD EPYC), summing to 63 s.", "Together these used 95 vCPU-minutes."]}}